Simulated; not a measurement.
{"formula": "CaPdGa4", "space_group": "Pmma", "property": "optical response and colour of a metal", "method": {"name": "r²SCAN", "program": "dft", "known_error": "In our tests on 21 metals, its reflectance near 633 nm missed the measured one by 4 percentage points in the median, but by 19 to 28 in copper, TiN and AuAl₂, and in an earlier test by 38 in VN."}, "notes": ["The spectrum is that of independent particles, without local fields or spin–orbit coupling. The free electrons' damping isn't calculated, but taken as 0.1 eV. The transitions between bands are smeared by 0.1 eV, and their lifetimes, which would smooth peaks and dips, are left out.", "A reflectance is a flat surface's at normal incidence, and the colour is that of its mirror reflection in daylight. They and ε are means over polarisations. The film is free-standing and has that mean ε, and the sunlight is AM1.5G. The sphere is far smaller than the wavelength, and a value for a range is a mean over photon energy.", "The lowest plasmon is taken as the first energy at which ε₁ rises through zero with an ε₂ under 2, or under 5 if that zero is sharp. The strongest peak of energy loss can lie far higher. Over 8 eV ε₁ often grazes zero, so the plasmon can be many eV wide, and another zero could have counted. Its energy hasn't been tested against measurement."], "caution": "The crystal's structure or ground state is in some doubt; see the notes after the results.", "values": {"unscreened_plasma_energy_of_free_electrons_eV": 4.55, "least_unscreened_plasma_energy_over_polarisations_eV": 4.39, "polarisation_of_plasmon_and_onset": "none, as they are those of the mean ε", "lowest_plasmon_eV": 13.86, "interband_onset_eV": null, "reflectance_percent": {"450 nm": 68, "550 nm": 68, "633 nm": 67, "650 nm": 67}, "permittivity_at_633_nm": {"ε1": -11, "ε2": 36}, "interband_ε2": {"0.5 eV": 40, "0.75 eV": 27, "1 eV": 33, "1.25 eV": 42, "1.5 eV": 51, "2 eV": 35, "3 eV": 14, "5 eV": 6.1}, "plasmonic_quality_−ε1/ε2_at_633_nm": 0.29, "colour_CIELAB": {"L*": 86, "a*": -1, "b*": 0, "C*": 1}, "sunlight_absorbed_by_an_opaque_piece_percent": 34, "daylight_through_a_10_nm_film_percent": 13, "width_of_hyperbolic_range_eV": 0.0, "absorption_of_a_small_sphere_in_water_um2_per_um3": {"400 to 700 nm": 10, "700 to 1350 nm": 3.0}, "mean_interband_ε2_from_800_to_2500_nm": 38}, "structure": {"cell": {"a": 7.713, "b": 4.087, "c": 7.076}, "sites": [["Ca", "2e", 0.25, 0, 0.3798], ["Pd", "2e", 0.25, 0, 0.7961], ["Ga", "2a", 0, 0, 0], ["Ga", "2f", 0.25, 0.5, 0.0615], ["Ga", "4j", 0.0573, 0.5, 0.6885]], "relaxed_in": "r²SCAN", "starting_structure": "a calculated one from the Alexandria database"}, "ground_state": {"method": "r²SCAN", "program": "dft", "energy_above_hull_meV_per_atom": 95, "magnetic_order": "none"}, "notes_on_the_results": {"notes": ["The free electrons' plasma energy is 4.55 eV (4.5 along a, 4.8 along b and 4.4 along c). The mean ε₁ first rises through zero at 0.80 eV, but with an ε₂ of 30 that is too damped to count as a plasmon. The lowest zero that is sharp, or has little loss, is the plasmon at 13.86 eV.", "Up to 8 eV, the mean ε₂ of the transitions between bands has a local peak of 52 at 1.5 eV. It is already over 1 at 0.3 eV, the lowest energy that is looked at, so no onset is given. A clear window, in which it stays under 1 just above the plasmon, is looked for only where the plasmon lies under 5 eV.", "At 633 nm, by axis, ε is −13 + 39i along a, −0.44 + 30i along b and −18 + 40i along c. Depending on the polarisation, it reflects 70% along a, 60% along b and 72% along c, a contrast of 12 points.", "The absorption of a small sphere of it in water has no strong, clear peak between 0.5 and 5 eV, but rises to 87 μm² per μm³ by 5 eV. The sphere's plasmon needs ε₁ near −3.5 and a small ε₂.", "From 1.49 eV to 1.80 eV, ε₁ is negative for one polarisation and positive for another, and that is the widest of several such stretches. But to count as hyperbolic it has to be larger in size than ε₂ in both, and no such range is 0.05 eV wide. Within that stretch it comes nearest at 1.59 eV, where ε is −5.2 + 51i along a, 3.4 + 34i along b and −0.54 + 62i along c.", "The remaining notes are on the crystal's structure and ground state.", "Another structure of this formula, one built by analogy with a form of CaPdIn₄, in space group Cmcm, lies 50 meV per atom below the crystal."]}, "run_times": {"this_property": ["r²SCAN single point with independent-particle optics (12 atoms, 270 k-points, 135-point k-mesh for the optics, 168 bands, k·p interpolation between the k-points): 3.7 min on 4 vCPUs (Intel Xeon)."]}}